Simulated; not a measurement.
{"formula": "CaTiF6", "space_group": "R-3", "property": "spin–orbit splittings at the band edges", "method": {"name": "r²SCAN with spin–orbit coupling", "program": "dft", "known_error": "In our tests on 11 semiconductors with no atom heavier than tellurium, r²SCAN's split-off energies were typically 5% under the measured ones (in Carrier and Wei, arXiv:cond-mat/0403409), while its gaps are usually too narrow, and its spin splittings have had only one test against measurement (Sakano et al., arXiv:1205.3005)."}, "notes": ["The bands, and so the gap, were made self-consistent with spin–orbit coupling, with no atom moved.", "The crystal has an inversion, which with time reversal keeps every level twofold, so no band's spins are split.", "Coordinates of k are in the reciprocal axes of the conventional cell.", "The remaining notes are on the crystal's structure and ground state.", "The gap of a halide in r²SCAN is typically 25 to 35% too narrow, by our tests."], "values": {"r²SCAN_gap_without_the_coupling_eV": 5.48, "r²SCAN_gap_with_the_coupling_eV": 5.46, "valence_top_at": "Γ", "conduction_bottom_at": "Γ", "valence_spin_splitting_meV": 0, "valence_spin_splitting_coefficient_α_eV_Å": 0, "conduction_spin_splitting_meV": 0, "conduction_spin_splitting_coefficient_α_eV_Å": 0}, "structure": {"cell": {"a": 5.659, "c": 14.306}, "sites": [["Ca", "3a", 0, 0, 0], ["Ti", "3b", 0, 0, 0.5], ["F", "18f", 0.0326, 0.4457, 0.2422]], "relaxed_in": "r²SCAN", "starting_structure": "a calculated one from the Materials Project"}, "ground_state": {"method": "r²SCAN", "program": "dft", "energy_above_hull_meV_per_atom": 0, "magnetic_order": "none"}, "notes_on_the_results": {"notes": ["Without the coupling, the valence edge at Γ has three levels within 78 meV. With it, the second pair of levels there lies 19 meV lower than the first, and the third 92 meV lower. The closest fit to one threefold level has a split-off energy of 33 meV. That doesn't count as a value, since unrelated levels can fit so small an energy by chance.", "Without the coupling, the conduction edge at the zone-boundary point k = (0, 0.5, 1) has three levels within 175 meV. With it, the second pair of levels there lies 149 meV higher than the first, and the third 184 meV higher. The closest fit to one threefold level has a split-off energy of 38 meV. That doesn't count as a value, since unrelated levels can fit so small an energy by chance."]}, "run_times": {"this_property": ["r²SCAN+SOC single point with band energies (8 atoms, 4×4×4 k-mesh, with a search for the band edges over many further k-points): 6 s on 16 vCPUs (Intel Xeon)."]}}